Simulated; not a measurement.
{"formula": "Sr2Ir4SnGe3", "space_group": "P-4m2", "property": "optical response and colour of a metal", "method": {"name": "r²SCAN", "program": "dft", "known_error": "In our tests on 21 metals, its reflectance near 633 nm missed the measured one by 4 percentage points in the median, but by 19 to 28 in copper, TiN and AuAl₂, and in an earlier test by 38 in VN."}, "notes": ["The spectrum is that of independent particles, without local fields or spin–orbit coupling. The free electrons' damping isn't calculated, but taken as 0.1 eV. The transitions between bands are smeared by 0.1 eV, and their lifetimes, which would smooth peaks and dips, are left out.", "A reflectance is a flat surface's at normal incidence, and the colour is that of its mirror reflection in daylight. They and ε are means over polarisations. The film is free-standing and has that mean ε, and the sunlight is AM1.5G. The sphere is far smaller than the wavelength, and a value for a range is a mean over photon energy.", "The lowest plasmon is taken as the first energy at which ε₁ rises through zero with an ε₂ under 2, or under 5 if that zero is sharp. The strongest peak of energy loss can lie far higher. Over 8 eV ε₁ often grazes zero, so the plasmon can be many eV wide, and another zero could have counted. Its energy hasn't been tested against measurement."], "structure": {"cell": {"a": 4.317, "c": 10.49}, "sites": [["Sr", "2g", 0, 0.5, 0.243], ["Ir", "1a", 0, 0, 0], ["Ir", "1b", 0.5, 0.5, 0], ["Ir", "2g", 0, 0.5, 0.6379], ["Sn", "1c", 0.5, 0.5, 0.5], ["Ge", "1d", 0, 0, 0.5], ["Ge", "2g", 0, 0.5, 0.8777]], "relaxed_in": "r²SCAN", "starting_structure": "a calculated one from the Alexandria database"}, "values": {"unscreened_plasma_energy_of_free_electrons_eV": 3.63, "least_unscreened_plasma_energy_over_polarisations_eV": 1.9, "polarisation_of_plasmon_and_onset": "across c", "lowest_plasmon_eV": 14.8, "interband_onset_eV": null, "reflectance_percent": {"450 nm": 50, "550 nm": 51, "633 nm": 57, "650 nm": 59}, "permittivity_at_633_nm": {"ε1": -4.0, "ε2": 14}, "interband_ε2": {"0.5 eV": 51, "0.75 eV": 47, "1 eV": 33, "1.25 eV": 27, "1.5 eV": 28, "2 eV": 14, "3 eV": 8.3, "5 eV": 6.2}, "plasmonic_quality_−ε1/ε2_at_633_nm": 0.28, "colour_CIELAB": {"L*": 77, "a*": 2, "b*": 2, "C*": 3}, "sunlight_absorbed_by_an_opaque_piece_percent": 42, "daylight_through_a_10_nm_film_percent": 30, "width_of_hyperbolic_range_eV": 0.0, "absorption_of_a_small_sphere_in_water_um2_per_um3": {"400 to 700 nm": 22, "700 to 1350 nm": 5.4}, "mean_interband_ε2_from_800_to_2500_nm": 37}, "ground_state": {"method": "r²SCAN", "program": "dft", "energy_above_hull_meV_per_atom": 58, "magnetic_order": "none"}, "notes_on_the_results": {"notes": ["The free electrons' plasma energy is 3.63 eV (4.2 across c and 1.9 along c). The plasmon is given for light polarised across c, where the crystal conducts best. That polarisation's ε₁ first rises through zero at 1.21 eV, but with an ε₂ of 19 that is too damped to count as a plasmon. The lowest zero that is sharp, or has little loss, is the plasmon at 14.80 eV.", "Up to 8 eV, the mean ε₂ of the transitions between bands has local peaks of 9.6 at 3.6 eV and 7.4 at 6.4 eV. For light polarised across c, the ε₂ of the transitions between bands is already over 1 at 0.3 eV, the lowest energy that is looked at, so no onset is given. A clear window, in which it stays under 1 just above the plasmon, is looked for only where the plasmon lies under 5 eV.", "At 633 nm, by axis, ε is −0.11 + 16i across c and −12 + 11i along c. Depending on the polarisation, it reflects 51% across c and 71% along c, a contrast of 21 points by the unrounded values.", "The absorption of a small sphere of it in water has no strong, clear peak between 0.5 and 5 eV, but rises to 47 μm² per μm³ by 5 eV. The sphere's plasmon needs ε₁ near −3.5 and a small ε₂.", "From 0.3 eV, the lowest energy that is looked at, to 0.98 eV, ε₁ is negative for one polarisation and positive for another, and that is the widest of several such stretches. But to count as hyperbolic it has to be larger in size than ε₂ in both, and no such range is 0.05 eV wide. Within that stretch it comes nearest at 0.48 eV, where ε is −42 + 60i across c and 42 + 68i along c."]}, "run_times": {"this_property": ["r²SCAN single point with independent-particle optics (10 atoms, 294 k-points, 147-point k-mesh for the optics, 163 bands, k·p interpolation between the k-points): 2.1 min on 4 vCPUs (AMD EPYC)."]}}